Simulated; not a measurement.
{"film": "amorphous InGaZnO₄ of low density (4.75 g/cm³)", "defect": "one H in an oxygen vacancy", "method": "Plane-wave PAW DFT in VASP 6.6.1, with the potentials In_d, Ga_d_GW, Zn, O and H, at 450 eV, in a periodic amorphous cell of about 72 metal atoms, made self-consistent at the one k-point (¼, ¼, ¼). Each run begins with a rough one in PBEsol, which in a charged cell gives a BRMIX warning, as it starts from neutral atoms. Every run is a single point at a structure that r²SCAN relaxed in our DFT code, in a cell that a learned potential had quenched. A defect's structure is a minimum from a search about one site. It needn't be the lowest there, nor its charge the stable one. The cell has one defect for about 100 O, and a uniform background cancels any charge. Its O are matched to the perfect film's by the least movement, which also names any vacant site, and a distance from the defect is from the nearest of that site and its H. r²SCAN and LAK are meta-GGAs, and HSE06 is a screened hybrid. A quadrupole coupling, as NMR sees it, is C_Q = eQV_zz/h, where V_zz is the largest principal value in size of the electric field gradient at the nucleus, with the atoms at rest and no spin. η is that tensor's asymmetry, from 0 to 1, and near 1 the sign of C_Q means little. Q is 2.85783 for ²H, −25.58 for ¹⁷O, 772 for ¹¹⁵In, 107 for ⁷¹Ga and 122 for ⁶⁷Zn, in mb (Pyykkö, Mol. Phys. 116, 1328, 2018), the last good to 8%. The cores are frozen, so their polarisation is left out. The atoms described are any H, any hydroxyl's O, the nearest metal to any H on metal and, where electrons are trapped, the nearby metal or pair of metals whose spheres gain most s electrons in r²SCAN. Beside an H, those must also match the metals that hold the electrons in our DFT code. If that leaves no O or no metal, the most changed one is added, which is that within 4 Å whose 1s level the defect moves most, up or down. In, Ga and Zn count as bonded to O within 2.65, 2.35 and 2.5 Å, and to H within 2.45, 2.2 and 2.25, and H to O within 1.3.", "film's_making": "The film is modelled by 8 cubic, periodic and stoichiometric cells of 168 atoms, with no surface and no hydrogen of their own. A learned potential cooled each from a melt, at 10 K/ps from 1,900 to 700 K, in a swollen box that it then released, which left it less dense, with wider voids. r²SCAN relaxed the cells to zero pressure, though a cube keeps a shear stress of about 1 GPa, and aged them: it put a vacancy (neutral, and +2) or a proton at each O, or a hydride beside each metal atom, relaxed, undid that and relaxed again, and kept any form that was over 0.04 eV lower with no O–O or metal–metal bond. A wider search can still find lower ones. A sputtered or ALD film isn't made so, and its structure may differ.", "known_errors": "Against PySCF's r²SCAN with all electrons in 11 small molecules, the gradients at In, Ga and Zn were on average 10 to 12% too small with the usual potentials, and 2 to 4% with semicore ones, which free the next s and p shells. With either they were about 4% too small at O, and 3% too large at H. In four cells of amorphous InGaZnO₄, semicore potentials raised In's by 10%, Ga's by 9% and Zn's by 4%. No value here is corrected for that. In five defects' cells with the usual potentials, a cutoff of 600 eV or four k-points moved an element's in r²SCAN by under 1% on average. No larger cell was tried, and no second code has repeated a film.", "lab_check": "Against seven measured couplings of Zn, Ga and O in crystalline oxides and hydroxides, r²SCAN's median miss was 20%, which misses our bar of 15%, LAK's 20% and HSE06's 18%. r²SCAN's were 20 to 26% too small at three Ga, 43% at the one Zn, and up to 17% too large at three O. With semicore potentials, which we tried afterwards, its median miss was 18%. We found none at In or H, or in a film.", "series": "Quadrupole couplings: single H atoms in oxygen vacancies in amorphous InGaZnO₄ of low density (4.75 g/cm³)", "cell": {"name": "cell 1, site 143", "atoms_with_no_defect": "In24 Ga24 Zn24 O96", "side_Å": 13.92, "film's_density_g/cm³": 4.75}, "charge": "−1", "hydrogen_is": "H on metal", "metals_about_the_vacant_site_in_the_perfect_film": "In3", "atoms_within_4_Å_of_the_defect_or_described_below,_by_their_numbers_in_this_cell,_xyz_in_Å": "the vacant site: -0.18 0.01 0.31; H 167: 0.00 0.00 0.00; In 14: -0.50 0.86 -1.48; O 161: -2.00 -0.40 1.84; In 19: -1.95 -1.92 0.47; O 98: -2.01 -1.05 -1.50; O 132: 0.97 2.46 -0.84; In 22: -0.36 -0.01 3.22; Zn 62: 2.48 1.60 -0.11; O 137: 0.25 -0.54 -2.92; O 124: 0.22 2.54 2.35; In 7: -0.63 -2.37 -2.46; O 72: -0.85 -3.36 -0.60; O 121: -1.72 2.52 -1.88; O 101: 2.95 -1.78 -1.05; In 3: -0.72 3.57 0.76; O 82: -2.65 2.81 0.77; O 123: 2.96 1.55 1.73; In 13: 2.23 -1.22 -2.99", "about_this_form": ["Its H is bonded as at charge +1, and metals nearby trap the two further electrons. Except in Ga-rich films with no In, such forms nearly always lie over their site's form at +1 in HSE06, even with the Fermi level at the conduction edge."], "nuclei": [{"nucleus": "²H of atom 167", "is": "an H on metal", "neighbours_(and_how_many_O_each_metal_has)": "In at 1.78 Å (4 O); nearest O at 2.72 and 2.74 Å", "C_Q_MHz": {"r²SCAN": 0.049, "LAK": 0.051, "HSE06": 0.05}, "η": {"r²SCAN": 0.17, "LAK": 0.18, "HSE06": 0.17}}, {"nucleus": "¹⁷O of atom 82", "is": "the most changed O within 4 Å", "neighbours_(and_how_many_O_each_metal_has)": "Ga at 1.83 Å (4 O), In at 2.08 Å (5 O), Zn at 2.29 Å (5 O)", "from_the_defect_Å": 3.76, "in_the_perfect_film": "Ga at 1.86 Å (4 O), In at 2.08 Å (5 O), In at 2.14 Å (5 O)", "moved_from_there_Å": 0.48, "in_the_perfect_film_in_r²SCAN": {"C_Q_MHz": 5.03, "η": 0.53}, "C_Q_MHz": {"r²SCAN": -4.41, "LAK": -4.14, "HSE06": -4.61}, "η": {"r²SCAN": 0.95, "LAK": 0.96, "HSE06": 0.95}}, {"nucleus": "¹¹⁵In of atom 14", "is": "the nearest metal to an H on metal", "neighbours": "O at 2.10, 2.14, 2.27 and 2.44 Å; H at 1.78 Å; nearest metal Ga at 3.27 Å", "from_the_defect_Å": 1.78, "in_the_perfect_film": "O at 2.10, 2.11, 2.11, 2.12 and 2.52 Å; nearest metal Ga at 3.20 Å", "moved_from_there_Å": 0.15, "in_the_perfect_film_in_r²SCAN": {"C_Q_MHz": -127, "η": 0.92}, "C_Q_MHz": {"r²SCAN": 321, "LAK": -318, "HSE06": -339}, "η": {"r²SCAN": 0.99, "LAK": 1.0, "HSE06": 0.99}}, {"nucleus": "¹¹⁵In of atom 22", "is": "a metal with a share of the trapped electrons", "neighbours": "O at 2.19 and 2.44 Å; nearest metal Zn at 3.35 Å", "from_the_defect_Å": 2.91, "in_the_perfect_film": "O at 2.04, 2.14, 2.14, 2.14 and 2.21 Å; nearest metal Zn at 2.99 Å", "moved_from_there_Å": 1.92, "s_electrons_gained_in_r²SCAN": 0.41, "in_the_perfect_film_in_r²SCAN": {"C_Q_MHz": 277, "η": 0.42}, "C_Q_MHz": {"r²SCAN": -295, "LAK": -288, "HSE06": -302}, "η": {"r²SCAN": 0.77, "LAK": 0.76, "HSE06": 0.75}}], "other_atoms_within_4_Å": {"columns": "the atom (and its neighbours), its distance from the defect in Å, C_Q in MHz in the perfect film in r²SCAN, the same here in r²SCAN, LAK and HSE06, and η here in r²SCAN", "rows": ["O 161 (In2Zn) 2.41 4.09 5.92 5.50 6.16 0.42", "In 19 (4 O, was 5 O) 2.62 390 505 496 531 0.25", "O 98 (In4) 2.72 -1.96 -2.33 -2.29 -2.34 0.65", "O 132 (In2Zn2, was InZn2) 2.78 5.87 1.67 -1.55 1.74 0.99", "Zn 62 (3 O) 2.95 49.9 51.7 52.7 52.4 0.23", "O 137 (In3) 2.98 3.86 4.37 4.04 4.54 0.79", "O 124 (InGaZn, was In2GaZn) 3.28 -3.19 3.34 3.12 -3.54 0.99", "In 7 (5 O) 3.47 233 246 241 259 0.76", "O 72 (In2Ga) 3.52 -4.58 -4.23 -4.02 -4.37 0.77", "O 121 (InGaZn) 3.59 5.85 5.59 5.22 5.77 0.95", "O 101 (In2Ga) 3.60 4.44 4.45 4.08 4.68 0.28", "In 3 (5 O) 3.63 -379 340 337 361 0.78", "O 123 (InGaZn) 3.76 5.23 5.02 4.55 5.23 0.25", "In 13 (5 O) 3.92 232 234 231 246 0.64"]}, "run_times": ["r²SCAN ground state, with core levels and field gradients, in VASP, 2 runs (168 atoms): 685 to 963 s each on 16 vCPUs (AMD EPYC).", "LAK ground state, with core levels and field gradients, in VASP (168 atoms): 1,297 s on 16 vCPUs (Intel Xeon).", "HSE06 ground state, with core levels and field gradients, in VASP (168 atoms): 3,670 s on 16 vCPUs (AMD EPYC)."]}